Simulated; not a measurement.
{"formula": "BiCd2O2(AsO4)", "space_group": "Cmc2_1", "property": "surface energy and band edges", "of": {"face": "(1 1 0)", "termination": "O, with CdO at 0.23 Å beneath it as cut"}, "method": {"name": "r²SCAN on a slab", "program": "dft"}, "notes": ["The slab is bare and stoichiometric. A learned potential (PET-OMat) chose its cut and starting positions, from which r²SCAN relaxed it.", "The values leave out spin–orbit coupling."], "caution": "Some of these results are doubtful; see the notes after them.", "structure": {"cell": {"a": 8.658, "b": 11.981, "c": 5.462}, "sites": [["Bi", "4a", 0, 0.0943, 0], ["Cd", "8b", 0.1961, 0.3961, 0.0049], ["As", "4a", 0, 0.3172, 0.5444], ["O", "4a", 0, 0.3212, 0.2327], ["O", "4a", 0, 0.444, 0.6856], ["O", "8b", 0.1544, 0.0021, 0.2596], ["O", "8b", 0.1609, 0.2537, 0.6526]], "relaxed_in": "r²SCAN", "starting_structure": "a calculated one from the Materials Project", "slab": {"atoms": 40, "thickness_A": 14.0, "surface_cell": {"a": 5.46, "b": 7.39, "gamma": 90.0}}}, "values": {"surface_energy_J_per_m2": null, "ionisation_energy_eV": null, "electron_affinity_eV": null}, "ground_state": {"method": "r²SCAN", "program": "dft", "energy_above_hull_meV_per_atom": 0, "magnetic_order": "none"}, "notes_on_the_results": {"notes": ["More than 3.5 Å below the face, neighbouring atoms move 0.5 Å against each other as the slab relaxes, so it may no longer be a piece of this crystal. So its figures are unreliable, and none is given as a value.", "The cut breaks 14.9 Cd–O (2.29 to 2.59 Å) bonds per nm², besides 5.0 Cd–O (2.74 Å) contacts, for the two new faces together.", "The remaining notes are on the crystal's structure and ground state.", "Without spin–orbit coupling, a wide gap in r²SCAN of an oxide of Bi is typically within about 10% of the measured edge of absorption."], "on_the_method": {"known_error": "None applies, since it gives no value."}}, "run_times": {"this_property": ["The learned potential PET-OMat, first guess at the structure, which DFT may not use (20 atoms): 15 s on 4 vCPUs (Intel Xeon).", "The learned potential PET-OMat, screening and relaxations of candidate slabs, 3 runs (at most 128 atoms): from 1.7 min (1 face) to 11 min (13 faces) on 16 vCPUs, summing to 16 min.", "r²SCAN relaxation in a fixed cell, 5 runs (cell with vacuum): from 20 s (60 atoms, 6 k-points, 7 steps) to 68 s (100 atoms, 6 k-points, 8 steps) on 16 vCPUs, summing to 3.4 min.", "r²SCAN single point, 4 runs (cell with vacuum): from 15 s (40 atoms, 12 k-points) to 52 s (100 atoms, 8 k-points) on 16 vCPUs, summing to 1.9 min.", "r²SCAN single point, 6 runs: from 25 s (20 atoms, 48 k-points) to 82 s (40 atoms, 12 k-points, cell with vacuum) on 4 vCPUs (Intel Xeon), summing to 4.7 min.", "r²SCAN single point with band energies, 2 runs (cell with vacuum): 41 s (60 atoms, 12 k-points, bands at 22 k-points) and 3.2 min (100 atoms, 8 k-points, bands at 18 k-points) on 16 vCPUs (AMD EPYC).", "r²SCAN single point with band energies, 2 runs (20 atoms, bands at 1 k-point): 17 s (36 k-points) and 18 s (45 k-points) on 4 vCPUs (Intel Xeon).", "HSE06 single point with band energies (20 atoms, 45 k-points, bands at 1 k-point): 23 s on 16 vCPUs (AMD EPYC).", "HSE06 single point, 2 runs (cell with vacuum): 80 s (60 atoms, 3 k-points) and 85 s (40 atoms, 6 k-points) on 16 vCPUs (AMD EPYC).", "Together these used 7.8 vCPU-hours.", "These runs were for 3 cuts of its faces together."]}}